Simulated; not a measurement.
{"formula": "Mg2SiO4", "space_group": "Pnma", "property": "the elastic constants, and the bulk, shear and Young's moduli", "method": {"name": "small strains, starting from the crystal as relaxed in BLYP", "program": "our DFT code", "run_in": "BLYP", "as_run": ["Our DFT code strained the relaxed crystal, in BLYP."], "in_general": "The cell is strained slightly along each independent direction, its atoms are relaxed, and the elastic constants are read from the stresses, in the ground state's own method and magnetic order. The moduli are Hill's means for a dense polycrystal at 0 K. They say how a perfect crystal gives at first, and nothing of when it yields or breaks. Our DFT code, VASP or ABINIT gives the forces and stresses, and our own scripts fit the constants to them. Outside our DFT code they also relax the atoms, and they correct VASP's stress for its cutoff."}, "notes": ["Our DFT code strained the relaxed crystal, in BLYP."], "structure": {"cell": {"a": 10.398, "b": 6.078, "c": 4.824}, "sites": [["Mg", "4a", 0, 0, 0], ["Mg", "4c", 0.2216, 0.25, 0.4921], ["Si", "4c", 0.4061, 0.25, 0.9263], ["O", "4c", 0.052, 0.25, 0.7222], ["O", "4c", 0.4085, 0.25, 0.2651], ["O", "8d", 0.1624, 0.5337, 0.2785]], "relaxed_in": "BLYP", "starting_structure": "a measured one from the Crystallography Open Database"}, "values": {"bulk_modulus_in_GPa": 113, "shear_modulus_in_GPa": 70, "Young's_modulus_in_GPa": 174}, "notes_on_the_results": {"notes": ["Elastic constants in GPa (atoms relaxed under strains of about 1%, x along a and y in the plane of a and b): C₁₁ = 178, C₁₂ = 64.2, C₁₃ = 54.3, C₂₂ = 213, C₂₃ = 57.9, C₃₃ = 294, C₄₄ = 69.9, C₅₅ = 67.5, C₆₆ = 51.6.", "A polycrystal, by Hill's mean: bulk modulus 113 GPa, shear modulus 69.7 GPa, Young's modulus 174 GPa, Poisson's ratio 0.24."]}, "run_times": {"this_calculation": ["Our DFT code, BLYP relaxation in a fixed cell for the elastic constants, 7 runs (28 atoms, 72 k-points): from 5 s (2 steps) to 20 s (7 steps) on 16 vCPUs (AMD EPYC), summing to 1.7 min."]}}